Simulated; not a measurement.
{"formula": "CaAu2P", "space_group": "Cm", "property": "orbital make-up of the electronic states", "method": {"name": "r²SCAN, with Löwdin's projections of the states", "program": "our DFT code", "known_error": "In our tests on 61 crystals, our DFT code and VASP agreed within 0.05 eV on a centre and 1 point on a share nine times in ten, but another choice of orbitals often changes a share by 10 to 60% of itself, and typically moves a centre by 0.1 eV, or by 0.3 for an early metal's d and 0.7 for a metal's p."}, "notes": ["Our DFT code projects the states on free atoms' orbitals, made orthogonal by Löwdin's method, and our own script averages over energy, so counts and shares are approximate.", "A shell's centre is the mean energy of the middle 80% of its filled states, over all its element's atoms, and its marks are the means around their 10% and 90% points. Its count includes its share of the bonds, so a formally empty shell has one too.", "Energies are from the Fermi level, and states are counted down to −12 eV, or −17 for P 3p. A shell may have gaps between its marks, so its centre is a mean and needn't be a level. Weight in a distant band can pull a mark far out, and the centre too.", "Densities of states are of both spins, and are converged to about 5%, except beside narrow peaks and in dips. Those at the Fermi level are averaged over about 0.1 eV, so beside a steep edge they take in its tail.", "The empty d shell of Ca is projected on for the shares, and not for the counts.", "The d shell of Ca is wide enough to take in part of the neighbours' states, so its weight at the Fermi level can be too high.", "These states are calculated without spin–orbit coupling, which would split Au 5d."], "caution": "Some of these results are doubtful; see the notes after them.", "structure": {"cell": {"a": 10.058, "b": 4.32, "c": 4.322, "beta": 112.16}, "sites": [["Ca", "2a", 0, 0, 0], ["Au", "2a", 0.3526, 0, 0.3669], ["Au", "2a", 0.6464, 0, 0.6579], ["P", "2a", 0.7501, 0, 0.247]], "relaxed_in": "r²SCAN", "starting_structure": "a calculated one from the Alexandria database"}, "values": {"filled_shells": {"Au 5d": {"electrons_per_atom": 9.6, "centre_eV": -5.06, "lower_mark_eV": -6.7, "upper_mark_eV": -3.4}, "P 3p": {"electrons_per_atom": 4.2, "centre_eV": -4.45, "lower_mark_eV": -7.4, "upper_mark_eV": -1.0}}, "states_at_the_fermi_level_per_eV_per_atom": 0.43, "mean_states_per_eV_per_atom_in_ranges_from_the_fermi_level": {"−1.5 to 0 eV": 0.3, "−0.3 to 0 eV": 0.41, "0 to 0.3 eV": 0.38, "0 to 1.5 eV": 0.27}, "shares_at_the_fermi_level_percent": {"P 3p": 23, "Ca 3d": 22, "Au 5d": 12, "the rest": 42}, "states_at_the_fermi_level_per_eV_per_atom_of_its_element": {"Ca 3d": 0.39, "Au 5d": 0.1, "P 3p": 0.4}}, "ground_state": {"method": "r²SCAN", "program": "our DFT code", "energy_above_hull_meV_per_atom": 83, "magnetic_order": "none"}, "notes_on_the_results": {"notes": ["Within 1.5 eV of the Fermi level the density of states, per eV and atom and averaged over about 0.1 eV, is highest (0.45) at −0.05 eV. Within 1.5 eV of the Fermi level it is lowest (0.21) at +1.10 eV.", "The rest of the states lies in shells that aren't named, such as most elements' outer s, or in no orbital, as between the atoms. At the Fermi level it is so large that the named shells are a poor description. Most metals' empty p shells aren't projected on, so their neighbours' counts and shares take in part of that weight."]}, "run_times": {"this_property": ["Our DFT code, r²SCAN single point with density of states, 2 runs (4 atoms, 9×9×9 k-mesh, 4,624-point k-mesh for the density of states): 32 to 39 s each on 16 vCPUs.", "Of these, the runs added for the analysis of the shells (methods run: r²SCAN) used 8.5 vCPU-minutes.", "Of these, the runs added for the analysis of the Fermi level (methods run: r²SCAN) used 10 vCPU-minutes.", "A calculation may also rest on runs that weren't added for it."]}}